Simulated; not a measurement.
{"material": "amorphous In₄₆Sn₃₁Si₁₇Ge₆ oxide", "nominal_atomic_percent": {"Ge": 2.17, "In": 16.61, "O": 63.9, "Si": 6.14, "Sn": 11.19}, "how_its_cells_were_made": "The learned potential PET-MAD-S 1.6 cooled 6 melts of about 98 atoms (starting temperature 3300 to 3700 K) at 73 to 82 K/ps, with its pressure corrected to DFT's, to 45% of their starting temperature, and then to 300 K in a few ps. VASP, in r²SCAN+rVV10 without spin, then relaxed each glass's atoms and volume at 0 K. Springs kept the hot anions from pairing. So fast a quench leaves more disorder than a real glass has, and the composition may really crystallise or unmix.", "cells": 6, "density": {"method": "The volume that VASP's r²SCAN+rVV10 gave after the learned potential's quench.", "known_error": "It was 4% from the measured density (root mean square) in 45 oxide glasses and dense films.", "g_per_cm3": 5.85}, "thermal_conductivity": {"method": "Calculated by the harmonic theory of Allen and Feldman, in r²SCAN+rVV10 without spin, by our plane-wave PAW DFT code. That relaxed each cell's atoms again at its volume, to 0.003 eV/Å, and found its force constants by perturbation theory, at 500 eV and Γ. They were interpolated to 4×4×4 wavevectors, with the long-ranged forces of the Born charges. A mode's diffusivity sums its couplings to the others by the heat flux, and we gave that sum's delta function a Gaussian's standard deviation of 1.1 to 1.2 meV, which is four spacings of the lower half of the modes. The modes have Bose–Einstein statistics, and the structure is frozen at every temperature. Anharmonicity, the long free paths of sound waves, any electrons' heat and a film's interfaces are left out.", "known_error": "It usually reads low, and it failed its check on films. For about 55 bulk oxide glasses at room temperature, it gave a median 0.8 of the measured value, and 0.65 to 1.1 for eight in ten. About a quarter of those were measured as diffusivities, which we multiplied by our own heat capacities. For 19 oxide and nitride films the median was 0.8 too, but that range was 0.5 to 1.6, and it predicted the changes between one laboratory's films no better than assuming none. In–Zn and In–Ga–Zn oxides read 0.45 to 0.75, and no oxide of Hf or Zr could be checked. Other temperatures are nearly unchecked, and the cold values can be much lower still, as Si₃N₄'s was at 100 K.", "numerical_tests": "In tests on three to fourteen oxide cells each, other k-points, a higher cutoff or HSE06 moved the value at 300 K by under 2%. Twice the atoms moved Al₂O₃'s by 2%, and SiO₂'s by −1 ± 8%. VASP's force constants, with our own sum, agreed within 3% in two cells.", "at_300_k_w_per_m_k": 0.659, "its_standard_error_over_the_cells": 0.01, "by_cell_at_300_k_w_per_m_k": {"1": 0.659, "2": 0.62, "3": 0.708, "4": 0.623, "5": 0.681, "6": 0.662}, "thermal_diffusivity_at_300_k_mm2_per_s": 0.282, "by_temperature_w_per_m_k": {"100 K": 0.38, "150 K": 0.493, "200 K": 0.57, "250 K": 0.622, "300 K": 0.659, "400 K": 0.704, "500 K": 0.729, "600 K": 0.744}}, "minimum_thermal_conductivity": {"method": "Cahill and Pohl's formula, for comparison, with the speeds of sound from Voigt's averages of VASP's r²SCAN+rVV10 elastic constants. For those a learned potential proposed how the ions follow a strain.", "known_error": "For about 75 oxides and nitrides, the value at 300 K was a median 1.0 times the measured one, and 0.7 to 1.6 for eight in ten. Such cells' Young's moduli average about a fifth under the measured ones, so the speeds are probably a tenth low.", "longitudinal_and_transverse_speeds_km_per_s": [5.01, 2.53], "at_300_k_w_per_m_k": 0.91, "at_high_temperature_w_per_m_k": 1.0}, "thermodynamics": {"method": "Our harmonic sums over the same r²SCAN+rVV10 modes of our DFT code, at constant volume.", "known_error": "They weren't checked against measurements. They leave out anharmonicity, expansion, the glass transition and the configurational entropy.", "heat_capacity_j_per_g_k": {"100 K": 0.172, "150 K": 0.252, "200 K": 0.315, "250 K": 0.363, "300 K": 0.4, "400 K": 0.448, "500 K": 0.476, "600 K": 0.494}, "vibrational_entropy_at_300_k_j_per_k_and_mole_of_atoms": 19.8, "zero_point_energy_mev_per_atom": 72.2}, "vibrations": {"method": "Our sums over the same harmonic r²SCAN+rVV10 modes and Allen–Feldman diffusivities of our DFT code, with the cells pooled. A participation ratio is 1 where all atoms share a mode's energy equally.", "known_error": "They weren't checked against measurements. In four cells of various glasses, VASP's wavenumbers agreed within about 5 cm⁻¹ (root mean square). So small a cell describes the lowest band poorly, and overstates a localised mode's participation ratio.", "columns": ["per cent of the modes", "their mean diffusivity in mm²/s", "per cent of the conductivity at 300 K", "their mean participation ratio at Γ", "per cent of the infrared intensity at Γ, by the Born charges of every cell"], "by_wavenumber_per_cm": {"0 to 100": [9.6, 0.537, 24.7, 0.24, 1.2], "100 to 200": [19.5, 0.37, 33.4, 0.33, 5.5], "200 to 300": [15.9, 0.244, 16.8, 0.37, 11.7], "300 to 400": [11.4, 0.177, 7.8, 0.28, 11.5], "400 to 500": [12.2, 0.195, 7.9, 0.27, 19.7], "500 to 600": [11.1, 0.193, 6.0, 0.23, 13.7], "600 to 700": [7.8, 0.129, 2.3, 0.13, 9.6], "700 to 800": [4.1, 0.066, 0.5, 0.06, 5.8], "800 to 900": [3.8, 0.059, 0.3, 0.06, 8.0], "900 to 1000": [2.9, 0.078, 0.3, 0.05, 8.4], "1000 to 1100": [1.4, 0.041, 0.0, 0.03, 4.3], "1100 to 1200": [0.2, 0.061, 0.0, 0.02, 0.8]}}, "dielectric_response": {"method": "Perturbation theory in r²SCAN+rVV10 by our DFT code, on a shifted 2×2×2 mesh, with the ions' part from the harmonic modes at Γ. One soft mode can dominate that part in a cell, so these are medians over every cell.", "known_error": "These weren't themselves checked against measurements. In 356 oxide cells both constants were a median 2% above those of a method in VASP, whose static constant erred by about 25% against measured oxides. That one was 1.6 to 1.8 times too high for five of nine films with much La or Zr, and only 0.4 to 0.6 of the four highest measured constants, those of Nb₂O₅, SrTa₂O₆, LaLuO₃ and a bismuth borate.", "electronic_dielectric_constant": 3.85, "static_dielectric_constant": 12.5, "mean_born_charges_e": {"Ge": 3.45, "In": 3.33, "O": -2.0, "Si": 3.28, "Sn": 3.97}}, "run_times": ["r²SCAN+rVV10 relaxation, perturbation theory with a field and Allen–Feldman sums in our DFT code, 6 runs (97 to 102 atoms): 577 to 682 s each on 16 vCPUs (AMD EPYC)."]}